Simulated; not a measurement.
{"formula": "Cs2Zn2F7", "space_group": "Cmmm", "property": "altermagnetism and spin splitting", "method": {"name": "r²SCAN", "program": "dft", "known_error": "Its classing of a given order agreed with a second analysis for all 137 antiferromagnets in our tests, so it is as sure as the calculated order and structure."}, "notes": ["These values belong to the calculated collinear order, which may well not be the real one, and another order would have others.", "The remaining notes are on the crystal's structure and ground state.", "Without a U, r²SCAN can turn an insulating oxide or halide with moments into a metal.", "r²SCAN can give a metal moments that are too large, or that the real one lacks, and can choose the wrong order."], "caution": "The crystal's structure or ground state is in some doubt; see the notes after the results.", "structure": {"cell": {"a": 7.941, "b": 12.643, "c": 3.891}, "sites": [["Cs", "4i", 0, 0.2755, 0], ["Zn", "4h", 0.25, 0, 0.5], ["F", "2c", 0.5, 0, 0.5], ["F", "4g", 0.2219, 0, 0], ["F", "8q", 0.2138, 0.144, 0.5]], "relaxed_in": "r²SCAN", "starting_structure": "a calculated one from the Alexandria database"}, "values": {"is_altermagnet": false, "largest_spin_moment_within_a_sphere_μB": 0.17}, "ground_state": {"method": "r²SCAN", "program": "dft", "energy_above_hull_meV_per_atom": 58, "magnetic_order": "antiferromagnetic", "kind_of_order_is_decided_in_this_method": false}, "notes_on_the_results": {"notes": ["In the calculated order, spins are parallel out to 5.56 Å, and opposed in all of the Zn–Zn pairs at 6.32 Å and in all at 7.42 Å. The real crystal's pattern can be another.", "It isn't an altermagnet, since a translation takes one spin's atoms to the other's, which makes the two spins' bands the same at every k-point. None of the orders that were searched is one.", "The remaining notes are on the crystal's structure and ground state.", "The magnetic order is undecided, since the lowest states are too close to rank with confidence."]}}